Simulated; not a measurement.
{"material": "amorphous Si₈₆N₁₄ at 2.344 g/cm³", "nominal_atomic_percent": {"N": 14.0, "Si": 86.0}, "how_its_cells_were_made": "Learned potentials (NEPs) cooled 6 melts of about 100 atoms (starting temperature 2700 to 3000 K) at 4.9 to 79 K/ps, at the stated density. Of several coolings of each, the amorphous one of lowest energy was annealed by the learned potential PET-MAD. The amorphous ones were 6 from NEP89. VASP, in r²SCAN+rVV10 without spin, then relaxed each glass's atoms at 0 K. Springs hindered gas molecules from forming while it was hot. The density is an input. So fast a quench leaves far more dangling bonds than a real film has, and the composition may really crystallise or unmix.", "cell": "Number 4 of 6. One cell's values scatter about the glass's.", "atoms_in_the_cell": {"N": 14, "Si": 86}, "structure": {"method": "A learned potential's quench, last relaxed in r²SCAN+rVV10 by our DFT code.", "cubic_cell_side_angstrom": 12.276, "positions_angstrom": {"N": [[11.67, 1.76, 4.8], [5.99, 4.76, 2.8], [0.7, 11.85, 7.89], [1.99, 1.12, 3.85], [0.77, 8.59, 6.02], [2.71, 10.38, 6.63], [8.02, 6.79, 2.39], [0.3, 11.29, 5.24], [11.85, 0.08, 2.6], [2.13, 9.69, 3.83], [5.28, 7.4, 1.6], [12.11, 7.86, 3.61], [3.96, 6.14, 11.7], [6.63, 5.49, 0.22]], "Si": [[1.61, 7.61, 1.03], [4.42, 4.06, 2.16], [7.39, 1.61, 3.25], [11.51, 1.26, 11.62], [5.34, 0.11, 10.28], [2.25, 11.42, 11.76], [8.91, 0.12, 9.01], [0.93, 4.61, 11.79], [11.04, 5.0, 4.48], [4.67, 0.37, 5.28], [3.79, 9.11, 4.05], [11.5, 8.18, 5.25], [8.57, 6.74, 8.17], [6.08, 10.86, 1.52], [2.71, 5.15, 3.38], [8.01, 0.39, 5.23], [3.9, 7.51, 0.48], [9.36, 6.1, 10.34], [8.7, 1.27, 1.36], [0.37, 0.41, 4.11], [11.38, 6.54, 2.71], [5.52, 8.85, 2.58], [5.57, 10.44, 11.54], [0.96, 5.48, 1.73], [8.37, 11.23, 0.87], [0.89, 9.03, 2.76], [10.67, 7.25, 7.3], [8.87, 10.68, 10.7], [9.8, 0.15, 6.82], [6.53, 6.14, 1.8], [9.69, 9.8, 2.25], [11.3, 1.94, 6.57], [7.21, 9.01, 10.67], [9.42, 7.52, 1.6], [3.51, 9.45, 11.45], [10.97, 9.5, 10.68], [7.59, 10.33, 5.36], [6.31, 1.37, 6.55], [0.58, 5.09, 6.16], [11.36, 2.9, 3.55], [2.75, 6.88, 8.61], [8.75, 5.07, 5.01], [9.67, 2.03, 10.12], [6.66, 0.06, 8.43], [4.52, 5.26, 6.29], [2.63, 1.58, 5.47], [5.06, 4.83, 12.04], [10.11, 3.45, 8.1], [11.64, 9.16, 8.3], [6.27, 3.69, 6.13], [1.13, 1.23, 7.38], [12.15, 11.24, 11.83], [2.95, 1.26, 0.35], [5.32, 0.46, 2.95], [11.76, 5.85, 10.44], [3.13, 12.21, 9.7], [9.46, 9.21, 4.55], [6.32, 8.41, 4.75], [11.71, 11.15, 6.86], [8.17, 4.58, 7.26], [7.65, 4.77, 11.3], [11.07, 1.42, 1.71], [4.35, 10.41, 5.98], [1.77, 7.13, 6.34], [0.44, 7.93, 11.17], [2.82, 5.41, 10.58], [9.14, 8.0, 11.62], [1.27, 2.36, 11.33], [5.14, 2.0, 11.64], [3.59, 6.88, 4.78], [6.01, 4.66, 9.52], [5.04, 6.48, 8.32], [3.26, 1.62, 2.62], [11.8, 10.74, 1.86], [6.7, 8.18, 8.47], [2.08, 10.81, 8.2], [11.65, 5.26, 8.16], [8.18, 7.18, 4.14], [6.34, 10.22, 7.34], [2.32, 2.08, 9.22], [2.57, 3.97, 5.51], [4.13, 3.43, 10.0], [7.03, 3.85, 3.89], [7.89, 2.48, 11.73], [1.52, 10.05, 5.4], [2.01, 8.84, 9.62]]}}, "density": {"method": "It's an input.", "g_per_cm3": 2.34}, "pressure": {"method": "The static pressure at that density, in r²SCAN+rVV10 by our DFT code.", "known_error": "It was within 1.5 GPa of VASP's in 19 films. It depends on the quench, and isn't a prediction of a deposited film's stress.", "gpa": -2.2}, "thermal_conductivity": {"method": "Calculated by the harmonic theory of Allen and Feldman, in r²SCAN+rVV10 without spin, by our plane-wave PAW DFT code. That relaxed the cell's atoms again at its volume, to 0.003 eV/Å, and found its force constants by perturbation theory, at 500 eV and the k-point (¼, ¼, ¼). They were interpolated to 4×4×4 wavevectors. The long-ranged forces of the Born charges are left out in this cell, where the filled and empty levels at that k-point, which may be a defect's, lie within 0.5 eV, and the levels there are smeared by 0.05 eV. A mode's diffusivity sums its couplings to the others by the heat flux, and we gave that sum's delta function a Gaussian's standard deviation of 1.2 meV, which is four spacings of the lower half of the modes. The modes have Bose–Einstein statistics, and the structure is frozen at every temperature. Anharmonicity, the long free paths of sound waves, any electrons' heat and a film's interfaces are left out.", "known_error": "It failed its check, and can read far too low. For 17 films of silicon nitride, silicon and carbon at room temperature, it gave a median 0.7 of the measured value, and 0.4 to 1.0 for eight in ten. It told them apart no better than one constant does. Hydrogenated silicon came out at a third of the measured value, and a bulk diamond-like carbon at under a tenth. Three carbon films read 0.8 to 1.5 at room temperature, and 0.4 to 0.9 at 100 K.", "cautions": ["Some of these results are doubtful; see the notes after them."], "at_300_k_w_per_m_k": 0.733, "along_x_y_and_z_at_300_k_w_per_m_k": [0.741, 0.711, 0.748], "by_temperature_w_per_m_k": {"100 K": 0.424, "150 K": 0.568, "200 K": 0.652, "250 K": 0.702, "300 K": 0.733, "400 K": 0.768, "500 K": 0.786, "600 K": 0.795}, "notes_on_the_results": {"cautions": ["In this cell, halving or doubling the Gaussian changes the value at 100 K by 12%."]}}, "run_times": ["r²SCAN+rVV10 relaxation, perturbation theory and Allen–Feldman sums in our DFT code (100 atoms): 685 s on 16 vCPUs (AMD EPYC)."]}